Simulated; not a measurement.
{"formula": "HgCd7Te8", "space_group": "F-43m", "property": "dielectric response", "method": {"name": "r²SCAN perturbation theory for the field, and r²SCAN+rVV10 finite displacements for the vibrations, at 0 K", "program": "dft", "known_error": "In our tests against measurements, in r²SCAN, electronic permittivities of main-group and closed-shell compounds were typically 4% too high (65 crystals), and static ones under 20 were 4% off (85, mostly measured at room temperature)."}, "notes": ["In our tests on crystals that have gaps under 1.5 eV and no Pb or Bi, the electronic permittivity was up to 40% off.", "The indices and the reflectance, at normal incidence, hold well below the gap and above the vibrations, and the polarisability is by Clausius and Mossotti's relation.", "Tensors have x along a and y in the plane of a and b, and a Born tensor is that of the atom at its site's listed position, with a row for each direction of the field. An element's sites are numbered in the structure's order.", "The listed frequencies are harmonic, at Γ and transverse, with each degenerate set given once. Stability away from Γ wasn't calculated.", "The static permittivity is for a cell that keeps its shape, so it leaves out any part from a piezoelectric strain.", "The values leave out spin–orbit coupling.", "The remaining notes are on the crystal's structure and ground state.", "Without spin–orbit coupling, a narrow gap in r²SCAN+rVV10 of a compound of Sb, Te, Hg or Tl can be too wide as well as too narrow.", "With spin–orbit coupling a gap in r²SCAN+rVV10 is usually too narrow, so it needn't be nearer the real one than the gap without."], "caution": "Some of these results are doubtful; see the notes after them.", "values": {"static_permittivity": 11.7, "electronic_permittivity": 8.12, "ionic_permittivity": 3.57, "refractive_index": 2.85, "principal_refractive_indices": [2.85, 2.85, 2.85], "birefringence": 0.0, "reflectance_below_the_gap": 0.231, "electronic_polarisability_Å3_per_formula_unit": 93.0, "static_permittivity_tensor": [[11.7, 0, 0], [0, 11.7, 0], [0, 0, 11.7]], "electronic_permittivity_tensor": [[8.12, 0, 0], [0, 8.12, 0], [0, 0, 8.12]], "born_charges_e": [{"site": "Hg", "mean": 2.76}, {"site": "Cd1", "mean": 2.24}, {"site": "Cd2", "mean": 2.23, "tensor": [[2.16, 0, 0], [0, 2.27, 0.09], [0, 0.09, 2.27]]}, {"site": "Te1", "mean": -2.22}, {"site": "Te2", "mean": -2.38, "tensor": [[-2.38, -0.09, -0.09], [-0.09, -2.38, -0.09], [-0.09, -0.09, -2.38]]}], "infrared_active_frequencies_cm-1": [21, 30, 100, 120, 133, 142, 146, 148], "permittivity_that_each_adds": [0.26, 0.03, 0.13, 0.43, 0.92, 1.74, 0.01, 0.05], "other_optical_frequencies_cm-1": [26, 27, 32, 107, 130, 130, 145, 145, 146, 149], "highest_polar_longitudinal_frequency_cm-1": 164}, "structure": {"cell": {"a": 13.037}, "sites": [["Hg", "4a", 0, 0, 0], ["Cd", "4b", 0.5, 0.5, 0.5], ["Cd", "24g", 0.0003, 0.25, 0.25], ["Te", "16e", 0.375, 0.375, 0.375], ["Te", "16e", 0.8747, 0.8747, 0.8747]], "relaxed_in": "r²SCAN+rVV10", "starting_structure": "an ordered model of a disordered alloy, made by putting other elements into a structure from the Materials Project or the Crystallography Open Database and relaxing it with the learned potential PET-OMat"}, "ground_state": {"method": "r²SCAN+rVV10", "program": "dft", "energy_above_hull_meV_per_atom": 2, "magnetic_order": "none"}, "notes_on_the_results": {"notes": ["The least direct gap is only 0.86 eV in r²SCAN, whose gaps are usually too narrow, so the electronic permittivity and the figures that follow from it may be too large. In our tests r²SCAN's ε∞ was 7% above measurement in GaAs, but 29% in Cu₂O, whose band edge has d states.", "Of the 3.57 that the ions add to the mean permittivity, 1.74 comes from the vibration at 142 cm⁻¹ (kinetic energy 50% Te and 49% Cd), 0.92 from that at 133 cm⁻¹ (66% Cd and 32% Te) and 0.43 from that at 120 cm⁻¹ (47% Cd, 38% Te and 14% Hg). The lowest vibration that adds 0.1 or more is at 21 cm⁻¹ (47% Hg, 33% Te and 20% Cd), and adds 0.26. The polar vibrations' mean frequency, weighted by what each adds and taken over inverse squares, is 66 cm⁻¹.", "The lowest optical vibration's kinetic energy is 47% Hg, 33% Te and 20% Cd, and the highest one's 61% Te and 39% Cd.", "The remaining notes are on the crystal's structure and ground state.", "The ground state's band edges weren't searched for again with spin–orbit coupling, so its gap with that may be too wide."]}, "run_times": {"this_property": ["r²SCAN+rVV10 finite-difference Γ-point phonons with their ground state (16 atoms, 4×4×4 k-mesh): 2.3 min on 16 vCPUs (AMD EPYC).", "r²SCAN DFPT permittivity and Born charges with their ground state (16 atoms, 4×4×4 k-mesh, 4×4×4 k-mesh for the density and further k-points of its own for the field's response): 86 s on 16 vCPUs (AMD EPYC).", "Together these used 59 vCPU-minutes."]}}